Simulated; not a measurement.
{"material": "amorphous La₀.₇Sr₀.₃O₁.₃₅ on 4H-SiC", "family": "amorphous insulators on GaN and silicon carbide", "design": {"channel": "4H-SiC", "host": "La", "guest": "Sr", "share": 0.3, "nitrogen": 0}, "what": "one periodic stack of amorphous La₀.₇Sr₀.₃O₁.₃₅ and 4H-SiC(0001), with two interfaces", "formula": "La26Sr11C120H24O62Si120", "method": "Quenched from the melt with the learned potential PET-MAD, and partly relaxed in r²SCAN with the channel's inner planes held. The barriers use this stack's line-up, HSE06 edges for the channel, and dielectric-dependent PBE0 edges for the vibrating glass. The channel is two mirrored halves, whose backs are capped with hydrogen and face each other across a gap.", "check_against_measurements": {"summary": "Barriers for holes were compared with 18 photoemission values from three groups, mostly of simple oxides on GaN. A change of insulator within one group's values was 0.63 eV off, against 1.03 eV for predicting no change, but among the metal oxides alone it was hardly better than predicting no change. Barriers for electrons failed the same check (1.6 eV off, no better than no change), and oxynitrides, the interface's own dipole and the other properties are unchecked.", "properties": {"barrier for holes": {"bar": "missed, with an error in a change of 0.63 eV, where 0.5 was allowed and predicting no change gives 1.03", "least_change_taken_as_resolved": "0.65 eV"}}, "failed": {"barrier for electrons": "an error in a change of 1.63 eV, against a bar of 0.50 and 1.60 for predicting no change"}}, "known_limit": "Against 12 measured cases on GaN and SiC, ten of this method's conduction edges were within about 0.8 eV, as often high as low. MgO's was about 3 eV too low, and that of an oxide of Al and Ti 1.5 eV too high. So a change in the barrier for electrons between insulators was no better than predicting none.", "caveats": ["By our own rule, a cell is partly crystallised if its cations' strongest Bragg peak is over half a perfect crystal's. Glassy ones have 0.15 to 0.4 of it, and some lie between.", "The hybrid's gaps of these glasses can miss those of real films by about 2 eV either way. Silica's is 9.9 eV against a measured 8.9 (Afanas'ev and Stesmans, 2000), and MgO's barriers on GaN are 2.3 eV for holes and 0.1 for electrons, against a measured 1.2 and 2.8 (Supardan and colleagues, 2019)."], "quench_ps": 13.8, "partly_crystallised": false, "strongest_bragg_peak_of_the_cations": 0.351, "barriers_ev": {"electrons": -1.757, "holes": 3.379}, "r2scan_gap_at_one_k_point_ev": 0.432, "largest_force_left_ev_angstrom": 0.16, "structure_from_learned_potential": {"lattice_angstrom": [[9.228, 5.328, 0.0], [-9.228, 5.328, 0.0], [0.0, 0.0, 48.852]], "sites_fractional": [["Si", 0.9913, 0.4969, 0.5606], ["Si", 0.165, 0.8294, 0.5636], ["Si", 0.0025, 0.9993, 0.5635], ["Si", 0.1645, 0.3392, 0.5613], ["Si", 0.34, 0.6712, 0.5604], ["Si", 0.3327, 0.1665, 0.5633], ["Si", 0.4954, 0.4983, 0.561], ["Si", 0.663, 0.8289, 0.5607], ["Si", 0.5019, 0.0, 0.5624], ["Si", 0.6666, 0.3303, 0.5609], ["Si", 0.8231, 0.6601, 0.5616], ["Si", 0.8327, 0.1623, 0.5604], ["C", 0.1653, 0.6646, 0.5493], ["C", 0.3314, 0.9985, 0.55], ["C", 0.1667, 0.1687, 0.5498], ["C", 0.3319, 0.5005, 0.5476], ["C", 0.502, 0.8372, 0.5473], ["C", 0.4983, 0.3309, 0.5489], ["C", 0.6613, 0.6632, 0.5474], ["C", 0.8349, 0.9963, 0.5486], ["C", 0.6664, 0.1645, 0.5481], ["C", 0.8285, 0.498, 0.5473], ["C", 0.9983, 0.8304, 0.5501], ["C", 0.9965, 0.3324, 0.5478], ["Si", 0.1663, 0.6667, 0.5101], ["Si", 0.3327, 0.9996, 0.5105], ["Si", 0.1667, 0.1669, 0.5104], ["Si", 0.3331, 0.5, 0.5094], ["Si", 0.5005, 0.8345, 0.5093], ["Si", 0.4995, 0.3327, 0.51], ["Si", 0.6656, 0.6659, 0.5094], ["Si", 0.834, 0.9991, 0.5099], ["Si", 0.6663, 0.166, 0.5096], ["Si", 0.8322, 0.4996, 0.5093], ["Si", 0.9999, 0.8331, 0.5105], ["Si", 0.9995, 0.3333, 0.5094], ["C", 0.1667, 0.5, 0.4966], ["C", 0.3333, 0.8333, 0.4966], ["C", 0.1667, 1.0, 0.4966], ["C", 0.3333, 0.3333, 0.4966], ["C", 0.5, 0.6667, 0.4966], ["C", 0.5, 0.1667, 0.4966], ["C", 0.6667, 0.5, 0.4966], ["C", 0.8333, 0.8333, 0.4966], ["C", 0.6667, 1.0, 0.4966], ["C", 0.8333, 0.3333, 0.4966], ["C", 0.0, 0.6667, 0.4966], ["C", 0.0, 0.1667, 0.4966], ["Si", 0.1667, 0.5, 0.4579], ["Si", 0.3333, 0.8333, 0.4579], ["Si", 0.1667, 1.0, 0.4579], ["Si", 0.3333, 0.3333, 0.4579], ["Si", 0.5, 0.6667, 0.4579], ["Si", 0.5, 0.1667, 0.4579], ["Si", 0.6667, 0.5, 0.4579], ["Si", 0.8333, 0.8333, 0.4579], ["Si", 0.6667, 1.0, 0.4579], ["Si", 0.8333, 0.3333, 0.4579], ["Si", 0.0, 0.6667, 0.4579], ["Si", 0.0, 0.1667, 0.4579], ["C", 0.1667, 0.6667, 0.445], ["C", 0.3333, 0.0, 0.445], ["C", 0.1667, 0.1667, 0.445], ["C", 0.3333, 0.5, 0.445], ["C", 0.5, 0.8333, 0.445], ["C", 0.5, 0.3333, 0.445], ["C", 0.6667, 0.6667, 0.445], ["C", 0.8333, 0.0, 0.445], ["C", 0.6667, 0.1667, 0.445], ["C", 0.8333, 0.5, 0.445], ["C", 0.0, 0.8333, 0.445], ["C", 0.0, 0.3333, 0.445], ["Si", 0.1667, 0.6667, 0.4063], ["Si", 0.3333, 0.0, 0.4063], ["Si", 0.1667, 0.1667, 0.4063], ["Si", 0.3333, 0.5, 0.4063], ["Si", 0.5, 0.8333, 0.4063], ["Si", 0.5, 0.3333, 0.4063], ["Si", 0.6667, 0.6667, 0.4063], ["Si", 0.8333, 0.0, 0.4063], ["Si", 0.6667, 0.1667, 0.4063], ["Si", 0.8333, 0.5, 0.4063], ["Si", 0.0, 0.8333, 0.4063], ["Si", 0.0, 0.3333, 0.4063], ["C", 1.0, 0.5, 0.3936], ["C", 0.1667, 0.8333, 0.3936], ["C", 0.0, 0.0, 0.3936], ["C", 0.1667, 0.3333, 0.3936], ["C", 0.3333, 0.6667, 0.3936], ["C", 0.3333, 0.1667, 0.3936], ["C", 0.5, 0.5, 0.3936], ["C", 0.6667, 0.8333, 0.3936], ["C", 0.5, 1.0, 0.3936], ["C", 0.6667, 0.3333, 0.3936], ["C", 0.8333, 0.6667, 0.3936], ["C", 0.8333, 0.1667, 0.3936], ["Si", 1.0, 0.5, 0.3548], ["Si", 0.1667, 0.8333, 0.3548], ["Si", 0.0, 0.0, 0.3548], ["Si", 0.1667, 0.3333, 0.3548], ["Si", 0.3333, 0.6667, 0.3548], ["Si", 0.3333, 0.1667, 0.3548], ["Si", 0.5, 0.5, 0.3548], ["Si", 0.6667, 0.8333, 0.3548], ["Si", 0.5, 1.0, 0.3548], ["Si", 0.6667, 0.3333, 0.3548], ["Si", 0.8333, 0.6667, 0.3548], ["Si", 0.8333, 0.1667, 0.3548], ["C", 0.1667, 0.6667, 0.3419], ["C", 0.3333, 0.0, 0.3419], ["C", 0.1667, 0.1667, 0.3419], ["C", 0.3333, 0.5, 0.3419], ["C", 0.5, 0.8333, 0.3419], ["C", 0.5, 0.3333, 0.3419], ["C", 0.6667, 0.6667, 0.3419], ["C", 0.8333, 0.0, 0.3419], ["C", 0.6667, 0.1667, 0.3419], ["C", 0.8333, 0.5, 0.3419], ["C", 0.0, 0.8333, 0.3419], ["C", 0.0, 0.3333, 0.3419], ["H", 0.1667, 0.6667, 0.32], ["H", 0.3333, 0.0, 0.32], ["H", 0.1667, 0.1667, 0.32], ["H", 0.3333, 0.5, 0.32], ["H", 0.5, 0.8333, 0.32], ["H", 0.5, 0.3333, 0.32], ["H", 0.6667, 0.6667, 0.32], ["H", 0.8333, 0.0, 0.32], ["H", 0.6667, 0.1667, 0.32], ["H", 0.8333, 0.5, 0.32], ["H", 0.0, 0.8333, 0.32], ["H", 0.0, 0.3333, 0.32], ["Si", 0.9925, 0.4903, 0.0007], ["Si", 0.1694, 0.8406, 0.0003], ["Si", 0.0002, 0.9992, 0.9997], ["Si", 0.1574, 0.3264, 0.9987], ["Si", 0.3285, 0.6617, 0.9983], ["Si", 0.3383, 0.1703, 0.999], ["Si", 0.4997, 0.4995, 0.0005], ["Si", 0.6637, 0.8283, 0.9988], ["Si", 0.498, 0.9978, 0.9996], ["Si", 0.6673, 0.3381, 0.001], ["Si", 0.8402, 0.6704, 0.0008], ["Si", 0.8289, 0.1615, 0.9993], ["C", 0.1633, 0.6653, 0.0114], ["C", 0.3363, 0.0033, 0.0131], ["C", 0.1678, 0.1657, 0.0119], ["C", 0.3288, 0.4962, 0.0118], ["C", 0.4971, 0.8295, 0.0118], ["C", 0.5, 0.3345, 0.0134], ["C", 0.6683, 0.6663, 0.0126], ["C", 0.8306, 0.9961, 0.0121], ["C", 0.6649, 0.1666, 0.0122], ["C", 0.8335, 0.5012, 0.0138], ["C", 0.0025, 0.8363, 0.0136], ["C", 0.9951, 0.3269, 0.0135], ["Si", 0.1663, 0.6665, 0.0509], ["Si", 0.334, 0.0009, 0.0515], ["Si", 0.1671, 0.1667, 0.051], ["Si", 0.3321, 0.4992, 0.0509], ["Si", 0.4994, 0.8324, 0.051], ["Si", 0.4996, 0.3333, 0.0517], ["Si", 0.6671, 0.6669, 0.0514], ["Si", 0.8328, 0.9993, 0.0511], ["Si", 0.6664, 0.1666, 0.0512], ["Si", 0.8334, 0.5003, 0.052], ["Si", 0.0005, 0.8341, 0.0518], ["Si", 0.9991, 0.3318, 0.0516], ["C", 0.1667, 0.5, 0.0643], ["C", 0.3333, 0.8333, 0.0643], ["C", 0.1667, 1.0, 0.0643], ["C", 0.3333, 0.3333, 0.0643], ["C", 0.5, 0.6667, 0.0643], ["C", 0.5, 0.1667, 0.0643], ["C", 0.6667, 0.5, 0.0643], ["C", 0.8333, 0.8333, 0.0643], ["C", 0.6667, 1.0, 0.0643], ["C", 0.8333, 0.3333, 0.0643], ["C", 0.0, 0.6667, 0.0643], ["C", 0.0, 0.1667, 0.0643], ["Si", 0.1667, 0.5, 0.1031], ["Si", 0.3333, 0.8333, 0.1031], ["Si", 0.1667, 1.0, 0.1031], ["Si", 0.3333, 0.3333, 0.1031], ["Si", 0.5, 0.6667, 0.1031], ["Si", 0.5, 0.1667, 0.1031], ["Si", 0.6667, 0.5, 0.1031], ["Si", 0.8333, 0.8333, 0.1031], ["Si", 0.6667, 1.0, 0.1031], ["Si", 0.8333, 0.3333, 0.1031], ["Si", 0.0, 0.6667, 0.1031], ["Si", 0.0, 0.1667, 0.1031], ["C", 0.1667, 0.6667, 0.116], ["C", 0.3333, 0.0, 0.116], ["C", 0.1667, 0.1667, 0.116], ["C", 0.3333, 0.5, 0.116], ["C", 0.5, 0.8333, 0.116], ["C", 0.5, 0.3333, 0.116], ["C", 0.6667, 0.6667, 0.116], ["C", 0.8333, 0.0, 0.116], ["C", 0.6667, 0.1667, 0.116], ["C", 0.8333, 0.5, 0.116], ["C", 0.0, 0.8333, 0.116], ["C", 0.0, 0.3333, 0.116], ["Si", 0.1667, 0.6667, 0.1546], ["Si", 0.3333, 0.0, 0.1546], ["Si", 0.1667, 0.1667, 0.1546], ["Si", 0.3333, 0.5, 0.1546], ["Si", 0.5, 0.8333, 0.1546], ["Si", 0.5, 0.3333, 0.1546], ["Si", 0.6667, 0.6667, 0.1546], ["Si", 0.8333, 0.0, 0.1546], ["Si", 0.6667, 0.1667, 0.1546], ["Si", 0.8333, 0.5, 0.1546], ["Si", 0.0, 0.8333, 0.1546], ["Si", 0.0, 0.3333, 0.1546], ["C", 1.0, 0.5, 0.1674], ["C", 0.1667, 0.8333, 0.1674], ["C", 0.0, 0.0, 0.1674], ["C", 0.1667, 0.3333, 0.1674], ["C", 0.3333, 0.6667, 0.1674], ["C", 0.3333, 0.1667, 0.1674], ["C", 0.5, 0.5, 0.1674], ["C", 0.6667, 0.8333, 0.1674], ["C", 0.5, 1.0, 0.1674], ["C", 0.6667, 0.3333, 0.1674], ["C", 0.8333, 0.6667, 0.1674], ["C", 0.8333, 0.1667, 0.1674], ["Si", 1.0, 0.5, 0.2062], ["Si", 0.1667, 0.8333, 0.2062], ["Si", 0.0, 0.0, 0.2062], ["Si", 0.1667, 0.3333, 0.2062], ["Si", 0.3333, 0.6667, 0.2062], ["Si", 0.3333, 0.1667, 0.2062], ["Si", 0.5, 0.5, 0.2062], ["Si", 0.6667, 0.8333, 0.2062], ["Si", 0.5, 1.0, 0.2062], ["Si", 0.6667, 0.3333, 0.2062], ["Si", 0.8333, 0.6667, 0.2062], ["Si", 0.8333, 0.1667, 0.2062], ["C", 0.1667, 0.6667, 0.2191], ["C", 0.3333, 0.0, 0.2191], ["C", 0.1667, 0.1667, 0.2191], ["C", 0.3333, 0.5, 0.2191], ["C", 0.5, 0.8333, 0.2191], ["C", 0.5, 0.3333, 0.2191], ["C", 0.6667, 0.6667, 0.2191], ["C", 0.8333, 0.0, 0.2191], ["C", 0.6667, 0.1667, 0.2191], ["C", 0.8333, 0.5, 0.2191], ["C", 0.0, 0.8333, 0.2191], ["C", 0.0, 0.3333, 0.2191], ["H", 0.1667, 0.6667, 0.241], ["H", 0.3333, 0.0, 0.241], ["H", 0.1667, 0.1667, 0.241], ["H", 0.3333, 0.5, 0.241], ["H", 0.5, 0.8333, 0.241], ["H", 0.5, 0.3333, 0.241], ["H", 0.6667, 0.6667, 0.241], ["H", 0.8333, 0.0, 0.241], ["H", 0.6667, 0.1667, 0.241], ["H", 0.8333, 0.5, 0.241], ["H", 0.0, 0.8333, 0.241], ["H", 0.0, 0.3333, 0.241], ["La", 0.6915, 0.5542, 0.9378], ["La", 0.8374, 0.3079, 0.6265], ["O", 0.9696, 0.5294, 0.6557], ["O", 0.458, 0.3049, 0.7923], ["O", 0.138, 0.2367, 0.7176], ["O", 0.7525, 0.9329, 0.8434], ["O", 0.7978, 0.6412, 0.594], ["La", 0.3203, 0.8674, 0.741], ["O", 0.6583, 0.8185, 0.9648], ["O", 0.4764, 0.8324, 0.8796], ["O", 0.1278, 0.4366, 0.7945], ["O", 0.4941, 0.9945, 0.9658], ["O", 0.7167, 0.0802, 0.9117], ["O", 0.7127, 0.1632, 0.8111], ["O", 0.0397, 0.8531, 0.8495], ["O", 0.6691, 0.3211, 0.5945], ["O", 0.4591, 0.0768, 0.8442], ["O", 0.2329, 0.2555, 0.8488], ["La", 0.3445, 0.246, 0.702], ["La", 0.9084, 0.6374, 0.8793], ["O", 0.1788, 0.8655, 0.9673], ["La", 0.7536, 0.9774, 0.7885], ["La", 0.1984, 0.4535, 0.867], ["O", 0.9708, 0.4623, 0.9679], ["O", 0.2247, 0.8609, 0.786], ["La", 0.3526, 0.9827, 0.6284], ["O", 0.3205, 0.6541, 0.9645], ["La", 0.5818, 0.1816, 0.9357], ["O", 0.4825, 0.4902, 0.5944], ["O", 0.7995, 0.4373, 0.913], ["O", 0.9463, 0.2663, 0.8581], ["O", 0.5756, 0.4055, 0.7209], ["Sr", 0.3183, 0.443, 0.9364], ["La", 0.5832, 0.6988, 0.8645], ["La", 0.2792, 0.88, 0.8687], ["O", 0.8099, 0.787, 0.776], ["O", 0.335, 0.1689, 0.5974], ["O", 0.4007, 0.113, 0.9021], ["O", 0.6691, 0.3552, 0.9676], ["La", 0.9941, 0.7956, 0.8026], ["La", 0.2914, 0.676, 0.804], ["O", 0.16, 0.3592, 0.5946], ["O", 0.6512, 0.2726, 0.6574], ["La", 0.9447, 0.3133, 0.9314], ["Sr", 0.174, 0.5855, 0.6192], ["La", 0.1896, 0.0278, 0.9333], ["Sr", 0.4728, 0.3033, 0.8655], ["Sr", 0.0431, 0.0303, 0.7478], ["O", 0.8748, 0.1307, 0.7533], ["La", 0.5437, 0.3701, 0.6253], ["La", 0.681, 0.0837, 0.8629], ["La", 0.7561, 0.4619, 0.6867], ["O", 0.0005, 0.9967, 0.966], ["Sr", 0.899, 0.1657, 0.6996], ["O", 0.1265, 0.8129, 0.9048], ["La", 0.4766, 0.0992, 0.7984], ["O", 0.0413, 0.1064, 0.9064], ["O", 0.6875, 0.5778, 0.6534], ["O", 0.3549, 0.1795, 0.9653], ["O", 0.9689, 0.4905, 0.5938], ["O", 0.1528, 0.4977, 0.9103], ["Sr", 0.9476, 0.7153, 0.6283], ["O", 0.2825, 0.779, 0.6586], ["Sr", 0.818, 0.9734, 0.622], ["O", 0.7738, 0.743, 0.9], ["O", 0.0528, 0.0545, 0.8003], ["O", 0.8349, 0.1558, 0.5937], ["La", 0.0061, 0.0536, 0.8584], ["O", 0.3233, 0.1735, 0.6562], ["O", 0.2715, 0.4684, 0.6541], ["O", 0.7511, 0.4776, 0.8477], ["O", 0.9231, 0.3949, 0.709], ["O", 0.167, 0.8219, 0.598], ["O", 0.4434, 0.4938, 0.8905], ["O", 0.1343, 0.6287, 0.8436], ["O", 0.1321, 0.3117, 0.9656], ["Sr", 0.6594, 0.5094, 0.7658], ["O", 0.5065, 0.5023, 0.9671], ["La", 0.2451, 0.2975, 0.8033], ["La", 0.9949, 0.4091, 0.7527], ["O", 0.3961, 0.578, 0.8308], ["O", 0.3648, 0.6866, 0.593], ["O", 0.8165, 0.1478, 0.9657], ["La", 0.8353, 0.9555, 0.9326], ["La", 0.1623, 0.5605, 0.6832], ["La", 0.1697, 0.2342, 0.6303], ["O", 0.5061, 0.0051, 0.596], ["O", 0.9444, 0.1797, 0.6521], ["O", 0.6547, 0.8181, 0.5935], ["O", 0.0131, 0.0044, 0.5975], ["La", 0.892, 0.403, 0.8226], ["O", 0.2654, 0.0376, 0.7301], ["O", 0.496, 0.8919, 0.7779], ["O", 0.1958, 0.6315, 0.7338], ["Sr", 0.5038, 0.6591, 0.6275], ["Sr", 0.1109, 0.6616, 0.9422], ["Sr", 0.4812, 0.8243, 0.9335], ["O", 0.8875, 0.5184, 0.7814], ["O", 0.8595, 0.6804, 0.9672]]}, "structure_after_r2scan": {"lattice_angstrom": [[9.228, 5.328, 0.0], [-9.228, 5.328, 0.0], [0.0, 0.0, 48.852]], "sites_fractional": [["Si", 0.9949, 0.4994, 0.5596], ["Si", 0.1696, 0.8344, 0.5628], ["Si", 0.0015, 0.0003, 0.5636], ["Si", 0.1629, 0.3396, 0.5606], ["Si", 0.3412, 0.6695, 0.5592], ["Si", 0.3338, 0.1685, 0.5626], ["Si", 0.4933, 0.4983, 0.5613], ["Si", 0.6656, 0.8297, 0.5607], ["Si", 0.5037, 0.9987, 0.561], ["Si", 0.6679, 0.3285, 0.5609], ["Si", 0.8223, 0.6562, 0.5612], ["Si", 0.8325, 0.1648, 0.56], ["C", 0.1679, 0.6674, 0.549], ["C", 0.3341, 0.001, 0.5495], ["C", 0.1662, 0.1686, 0.55], ["C", 0.3313, 0.4987, 0.547], ["C", 0.5039, 0.836, 0.5468], ["C", 0.5005, 0.3329, 0.5494], ["C", 0.6616, 0.6625, 0.5478], ["C", 0.8354, 0.9983, 0.5488], ["C", 0.6666, 0.1645, 0.5475], ["C", 0.8293, 0.4969, 0.5472], ["C", 0.9978, 0.8299, 0.5508], ["C", 0.9964, 0.3333, 0.5473], ["Si", 0.1669, 0.6672, 0.5098], ["Si", 0.3334, 0.0001, 0.5101], ["Si", 0.1664, 0.1668, 0.5103], ["Si", 0.3332, 0.4995, 0.5091], ["Si", 0.5012, 0.8343, 0.509], ["Si", 0.5002, 0.3333, 0.51], ["Si", 0.6653, 0.6655, 0.5095], ["Si", 0.834, 0.9995, 0.5099], ["Si", 0.6665, 0.1662, 0.5092], ["Si", 0.8321, 0.4991, 0.5091], ["Si", 0.9994, 0.8327, 0.5105], ["Si", 0.9993, 0.3332, 0.5091], ["C", 0.1667, 0.5, 0.4966], ["C", 0.3333, 0.8333, 0.4966], ["C", 0.1667, 1.0, 0.4966], ["C", 0.3333, 0.3333, 0.4966], ["C", 0.5, 0.6667, 0.4966], ["C", 0.5, 0.1667, 0.4966], ["C", 0.6667, 0.5, 0.4966], ["C", 0.8333, 0.8333, 0.4966], ["C", 0.6667, 1.0, 0.4966], ["C", 0.8333, 0.3333, 0.4966], ["C", 0.0, 0.6667, 0.4966], ["C", 0.0, 0.1667, 0.4966], ["Si", 0.1667, 0.5, 0.4579], ["Si", 0.3333, 0.8333, 0.4579], ["Si", 0.1667, 1.0, 0.4579], ["Si", 0.3333, 0.3333, 0.4579], ["Si", 0.5, 0.6667, 0.4579], ["Si", 0.5, 0.1667, 0.4579], ["Si", 0.6667, 0.5, 0.4579], ["Si", 0.8333, 0.8333, 0.4579], ["Si", 0.6667, 1.0, 0.4579], ["Si", 0.8333, 0.3333, 0.4579], ["Si", 0.0, 0.6667, 0.4579], ["Si", 0.0, 0.1667, 0.4579], ["C", 0.1667, 0.6667, 0.445], ["C", 0.3333, 0.0, 0.445], ["C", 0.1667, 0.1667, 0.445], ["C", 0.3333, 0.5, 0.445], ["C", 0.5, 0.8333, 0.445], ["C", 0.5, 0.3333, 0.445], ["C", 0.6667, 0.6667, 0.445], ["C", 0.8333, 0.0, 0.445], ["C", 0.6667, 0.1667, 0.445], ["C", 0.8333, 0.5, 0.445], ["C", 0.0, 0.8333, 0.445], ["C", 0.0, 0.3333, 0.445], ["Si", 0.1667, 0.6667, 0.4063], ["Si", 0.3333, 0.0, 0.4063], ["Si", 0.1667, 0.1667, 0.4063], ["Si", 0.3333, 0.5, 0.4063], ["Si", 0.5, 0.8333, 0.4063], ["Si", 0.5, 0.3333, 0.4063], ["Si", 0.6667, 0.6667, 0.4063], ["Si", 0.8333, 0.0, 0.4063], ["Si", 0.6667, 0.1667, 0.4063], ["Si", 0.8333, 0.5, 0.4063], ["Si", 0.0, 0.8333, 0.4063], ["Si", 0.0, 0.3333, 0.4063], ["C", 1.0, 0.5, 0.3936], ["C", 0.1667, 0.8333, 0.3936], ["C", 0.0, 0.0, 0.3936], ["C", 0.1667, 0.3333, 0.3936], ["C", 0.3333, 0.6667, 0.3936], ["C", 0.3333, 0.1667, 0.3936], ["C", 0.5, 0.5, 0.3936], ["C", 0.6667, 0.8333, 0.3936], ["C", 0.5, 1.0, 0.3936], ["C", 0.6667, 0.3333, 0.3936], ["C", 0.8333, 0.6667, 0.3936], ["C", 0.8333, 0.1667, 0.3936], ["Si", 1.0, 0.5, 0.3548], ["Si", 0.1667, 0.8333, 0.3548], ["Si", 0.0, 0.0, 0.3548], ["Si", 0.1667, 0.3333, 0.3548], ["Si", 0.3333, 0.6667, 0.3548], ["Si", 0.3333, 0.1667, 0.3548], ["Si", 0.5, 0.5, 0.3548], ["Si", 0.6667, 0.8333, 0.3548], ["Si", 0.5, 1.0, 0.3548], ["Si", 0.6667, 0.3333, 0.3548], ["Si", 0.8333, 0.6667, 0.3548], ["Si", 0.8333, 0.1667, 0.3548], ["C", 0.1667, 0.6667, 0.3419], ["C", 0.3333, 0.0, 0.3419], ["C", 0.1667, 0.1667, 0.3419], ["C", 0.3333, 0.5, 0.3419], ["C", 0.5, 0.8333, 0.3419], ["C", 0.5, 0.3333, 0.3419], ["C", 0.6667, 0.6667, 0.3419], ["C", 0.8333, 0.0, 0.3419], ["C", 0.6667, 0.1667, 0.3419], ["C", 0.8333, 0.5, 0.3419], ["C", 0.0, 0.8333, 0.3419], ["C", 0.0, 0.3333, 0.3419], ["H", 0.1667, 0.6667, 0.32], ["H", 0.3333, 0.0, 0.32], ["H", 0.1667, 0.1667, 0.32], ["H", 0.3333, 0.5, 0.32], ["H", 0.5, 0.8333, 0.32], ["H", 0.5, 0.3333, 0.32], ["H", 0.6667, 0.6667, 0.32], ["H", 0.8333, 0.0, 0.32], ["H", 0.6667, 0.1667, 0.32], ["H", 0.8333, 0.5, 0.32], ["H", 0.0, 0.8333, 0.32], ["H", 0.0, 0.3333, 0.32], ["Si", 0.9924, 0.4915, 0.0012], ["Si", 0.168, 0.8396, 0.0014], ["Si", 0.0027, 0.001, 0.0002], ["Si", 0.1608, 0.3308, 0.9993], ["Si", 0.3278, 0.6623, 0.9997], ["Si", 0.3377, 0.1711, 0.9996], ["Si", 0.4993, 0.5018, 0.9996], ["Si", 0.6657, 0.8296, 0.9989], ["Si", 0.4959, 0.9934, 0.9991], ["Si", 0.6666, 0.3394, 0.0003], ["Si", 0.8403, 0.6711, 0.0009], ["Si", 0.8305, 0.1642, 0.999], ["C", 0.1623, 0.6657, 0.0122], ["C", 0.3367, 0.0033, 0.013], ["C", 0.1685, 0.1679, 0.0123], ["C", 0.3304, 0.4977, 0.0123], ["C", 0.4988, 0.8299, 0.0121], ["C", 0.5003, 0.3364, 0.013], ["C", 0.6683, 0.6667, 0.0123], ["C", 0.8322, 0.9984, 0.0118], ["C", 0.6637, 0.1663, 0.0111], ["C", 0.8325, 0.501, 0.0137], ["C", 0.0018, 0.8368, 0.014], ["C", 0.996, 0.3283, 0.0134], ["Si", 0.1656, 0.6663, 0.0513], ["Si", 0.3344, 0.001, 0.0515], ["Si", 0.1672, 0.167, 0.0512], ["Si", 0.3327, 0.4992, 0.0512], ["Si", 0.4999, 0.8326, 0.0511], ["Si", 0.4998, 0.3339, 0.0515], ["Si", 0.6668, 0.6667, 0.0513], ["Si", 0.833, 0.9996, 0.0511], ["Si", 0.6659, 0.1665, 0.0509], ["Si", 0.8329, 0.5001, 0.0519], ["Si", 0.0002, 0.834, 0.052], ["Si", 0.9992, 0.3318, 0.0517], ["C", 0.1667, 0.5, 0.0643], ["C", 0.3333, 0.8333, 0.0643], ["C", 0.1667, 1.0, 0.0643], ["C", 0.3333, 0.3333, 0.0643], ["C", 0.5, 0.6667, 0.0643], ["C", 0.5, 0.1667, 0.0643], ["C", 0.6667, 0.5, 0.0643], ["C", 0.8333, 0.8333, 0.0643], ["C", 0.6667, 1.0, 0.0643], ["C", 0.8333, 0.3333, 0.0643], ["C", 0.0, 0.6667, 0.0643], ["C", 0.0, 0.1667, 0.0643], ["Si", 0.1667, 0.5, 0.1031], ["Si", 0.3333, 0.8333, 0.1031], ["Si", 0.1667, 1.0, 0.1031], ["Si", 0.3333, 0.3333, 0.1031], ["Si", 0.5, 0.6667, 0.1031], ["Si", 0.5, 0.1667, 0.1031], ["Si", 0.6667, 0.5, 0.1031], ["Si", 0.8333, 0.8333, 0.1031], ["Si", 0.6667, 1.0, 0.1031], ["Si", 0.8333, 0.3333, 0.1031], ["Si", 0.0, 0.6667, 0.1031], ["Si", 0.0, 0.1667, 0.1031], ["C", 0.1667, 0.6667, 0.116], ["C", 0.3333, 0.0, 0.116], ["C", 0.1667, 0.1667, 0.116], ["C", 0.3333, 0.5, 0.116], ["C", 0.5, 0.8333, 0.116], ["C", 0.5, 0.3333, 0.116], ["C", 0.6667, 0.6667, 0.116], ["C", 0.8333, 0.0, 0.116], ["C", 0.6667, 0.1667, 0.116], ["C", 0.8333, 0.5, 0.116], ["C", 0.0, 0.8333, 0.116], ["C", 0.0, 0.3333, 0.116], ["Si", 0.1667, 0.6667, 0.1546], ["Si", 0.3333, 0.0, 0.1546], ["Si", 0.1667, 0.1667, 0.1546], ["Si", 0.3333, 0.5, 0.1546], ["Si", 0.5, 0.8333, 0.1546], ["Si", 0.5, 0.3333, 0.1546], ["Si", 0.6667, 0.6667, 0.1546], ["Si", 0.8333, 0.0, 0.1546], ["Si", 0.6667, 0.1667, 0.1546], ["Si", 0.8333, 0.5, 0.1546], ["Si", 0.0, 0.8333, 0.1546], ["Si", 0.0, 0.3333, 0.1546], ["C", 1.0, 0.5, 0.1674], ["C", 0.1667, 0.8333, 0.1674], ["C", 0.0, 0.0, 0.1674], ["C", 0.1667, 0.3333, 0.1674], ["C", 0.3333, 0.6667, 0.1674], ["C", 0.3333, 0.1667, 0.1674], ["C", 0.5, 0.5, 0.1674], ["C", 0.6667, 0.8333, 0.1674], ["C", 0.5, 1.0, 0.1674], ["C", 0.6667, 0.3333, 0.1674], ["C", 0.8333, 0.6667, 0.1674], ["C", 0.8333, 0.1667, 0.1674], ["Si", 1.0, 0.5, 0.2062], ["Si", 0.1667, 0.8333, 0.2062], ["Si", 0.0, 0.0, 0.2062], ["Si", 0.1667, 0.3333, 0.2062], ["Si", 0.3333, 0.6667, 0.2062], ["Si", 0.3333, 0.1667, 0.2062], ["Si", 0.5, 0.5, 0.2062], ["Si", 0.6667, 0.8333, 0.2062], ["Si", 0.5, 1.0, 0.2062], ["Si", 0.6667, 0.3333, 0.2062], ["Si", 0.8333, 0.6667, 0.2062], ["Si", 0.8333, 0.1667, 0.2062], ["C", 0.1667, 0.6667, 0.2191], ["C", 0.3333, 0.0, 0.2191], ["C", 0.1667, 0.1667, 0.2191], ["C", 0.3333, 0.5, 0.2191], ["C", 0.5, 0.8333, 0.2191], ["C", 0.5, 0.3333, 0.2191], ["C", 0.6667, 0.6667, 0.2191], ["C", 0.8333, 0.0, 0.2191], ["C", 0.6667, 0.1667, 0.2191], ["C", 0.8333, 0.5, 0.2191], ["C", 0.0, 0.8333, 0.2191], ["C", 0.0, 0.3333, 0.2191], ["H", 0.1667, 0.6667, 0.241], ["H", 0.3333, 0.0, 0.241], ["H", 0.1667, 0.1667, 0.241], ["H", 0.3333, 0.5, 0.241], ["H", 0.5, 0.8333, 0.241], ["H", 0.5, 0.3333, 0.241], ["H", 0.6667, 0.6667, 0.241], ["H", 0.8333, 0.0, 0.241], ["H", 0.6667, 0.1667, 0.241], ["H", 0.8333, 0.5, 0.241], ["H", 0.0, 0.8333, 0.241], ["H", 0.0, 0.3333, 0.241], ["La", 0.7018, 0.5615, 0.9373], ["La", 0.8723, 0.3313, 0.6256], ["O", 0.0224, 0.609, 0.6566], ["O", 0.5145, 0.3525, 0.7923], ["O", 0.2103, 0.2771, 0.7169], ["O", 0.8118, 0.979, 0.8441], ["O", 0.7935, 0.6259, 0.5942], ["La", 0.3891, 0.9167, 0.7441], ["O", 0.6669, 0.8234, 0.9646], ["O", 0.5141, 0.8571, 0.8776], ["O", 0.1953, 0.4928, 0.7942], ["O", 0.4895, 0.9781, 0.9648], ["O", 0.7664, 0.1244, 0.9093], ["O", 0.7781, 0.2192, 0.8119], ["O", 0.0998, 0.9096, 0.8522], ["O", 0.6743, 0.3161, 0.5949], ["O", 0.5211, 0.1316, 0.8455], ["O", 0.2919, 0.3078, 0.8531], ["La", 0.4148, 0.2861, 0.7012], ["La", 0.9537, 0.6796, 0.8807], ["O", 0.1762, 0.8628, 0.9683], ["La", 0.8241, 0.0351, 0.789], ["La", 0.2567, 0.5103, 0.8696], ["O", 0.9703, 0.4642, 0.9683], ["O", 0.2913, 0.9163, 0.7893], ["La", 0.3876, 0.0241, 0.6259], ["O", 0.3143, 0.6539, 0.9666], ["La", 0.6018, 0.17, 0.9382], ["O", 0.4743, 0.4905, 0.5953], ["O", 0.84, 0.4786, 0.9109], ["O", 0.0077, 0.3193, 0.8585], ["O", 0.6402, 0.4568, 0.7219], ["Sr", 0.32, 0.3774, 0.9342], ["La", 0.6401, 0.7427, 0.8648], ["La", 0.3341, 0.9304, 0.8704], ["O", 0.8805, 0.845, 0.7769], ["O", 0.3371, 0.1735, 0.5968], ["O", 0.4263, 0.1439, 0.9036], ["O", 0.6679, 0.3567, 0.9664], ["La", 0.0582, 0.8573, 0.8053], ["La", 0.3575, 0.7287, 0.806], ["O", 0.1533, 0.3613, 0.5938], ["O", 0.7084, 0.3334, 0.6582], ["La", 0.9785, 0.334, 0.9322], ["Sr", 0.1852, 0.6316, 0.6177], ["La", 0.1999, 0.0202, 0.935], ["Sr", 0.5256, 0.3455, 0.8695], ["Sr", 0.121, 0.0905, 0.7498], ["O", 0.9423, 0.1841, 0.7532], ["La", 0.6034, 0.4326, 0.6237], ["La", 0.7419, 0.1342, 0.8622], ["La", 0.8172, 0.5235, 0.6858], ["O", 0.0103, 0.0014, 0.9664], ["Sr", 0.982, 0.2264, 0.6984], ["O", 0.1779, 0.8251, 0.9054], ["La", 0.5395, 0.153, 0.7997], ["O", 0.0802, 0.1385, 0.91], ["O", 0.7336, 0.6359, 0.6539], ["O", 0.352, 0.1825, 0.9656], ["O", 0.9795, 0.501, 0.593], ["O", 0.2056, 0.5176, 0.9132], ["Sr", 0.9609, 0.7702, 0.6239], ["O", 0.3654, 0.8229, 0.6548], ["Sr", 0.8165, 0.9911, 0.6227], ["O", 0.8176, 0.779, 0.9011], ["O", 0.1183, 0.1115, 0.8023], ["O", 0.8335, 0.1656, 0.5936], ["La", 0.0634, 0.1078, 0.862], ["O", 0.377, 0.2279, 0.6553], ["O", 0.2738, 0.496, 0.6533], ["O", 0.8217, 0.5485, 0.844], ["O", 0.9892, 0.4487, 0.708], ["O", 0.1814, 0.8403, 0.5973], ["O", 0.5006, 0.5432, 0.8952], ["O", 0.1939, 0.6768, 0.8433], ["O", 0.1417, 0.3229, 0.9659], ["Sr", 0.7211, 0.56, 0.7667], ["O", 0.5044, 0.5089, 0.9658], ["La", 0.311, 0.3556, 0.807], ["La", 0.0583, 0.4637, 0.7519], ["O", 0.4545, 0.6141, 0.8308], ["O", 0.3685, 0.6807, 0.5915], ["O", 0.8211, 0.1546, 0.9649], ["La", 0.8483, 0.9747, 0.9348], ["La", 0.2195, 0.6271, 0.6823], ["La", 0.2044, 0.2647, 0.628], ["O", 0.5136, 0.0001, 0.5946], ["O", 0.9711, 0.1934, 0.651], ["O", 0.6671, 0.8203, 0.5938], ["O", 0.0083, 0.0032, 0.598], ["La", 0.9585, 0.4618, 0.8221], ["O", 0.3262, 0.0725, 0.7296], ["O", 0.5667, 0.944, 0.7803], ["O", 0.2599, 0.6857, 0.7347], ["Sr", 0.5007, 0.6836, 0.6278], ["Sr", 0.1199, 0.6639, 0.9438], ["Sr", 0.4711, 0.7654, 0.9332], ["O", 0.9479, 0.5634, 0.7803], ["O", 0.8624, 0.6826, 0.9674]]}, "definitions": "The barrier for holes is the channel's valence edge less the insulator's, and that for electrons is the insulator's conduction edge less the channel's. By our own rule, the glass's valence edge passes over one filled level for every 20 anions, which in oxides usually puts it 0.2 to 0.7 eV under the highest, and with nitrogen can put it further. Its conduction edge passes over up to as many empty levels that are spread over fewer than ten atoms.", "run_times": ["r²SCAN and HSE06 on the channel's crystal (8 atoms): 8 s on 16 vCPUs (Intel Xeon).", "melt, quench and vibrations of the glass with PET-MAD, 6 runs (94 atoms): 1,243 to 1,308 s each on 4 vCPUs (AMD EPYC).", "r²SCAN relaxation of the glass in the DFT code, 6 runs (94 atoms): 327 to 1,416 s each on 16 vCPUs (Intel Xeon).", "levels of the glass in the DFT code, once with HSE06 and twice with dielectric-dependent PBE0, 6 runs (94 atoms): 475 to 871 s each on 16 vCPUs (Intel Xeon).", "melt and quench of the insulator on the channel with PET-MAD, 10 runs (267 atoms): 1,314 to 2,033 s each on 16 vCPUs (AMD EPYC).", "r²SCAN relaxation of the stack in the DFT code, 10 runs (363 atoms): 246 to 812 s each on 16 vCPUs (Intel Xeon)."]}